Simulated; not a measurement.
{"formula": "MoF5", "space_group": "C2/c", "property": "electric field gradients and quadrupole couplings", "method": {"name": "r²SCAN+U+rVV10 (U = 2.7 eV on Mo)", "program": "dft", "known_error": "In our tests on 74 crystals, none a known magnet or with a U, 83 quadrupole couplings lay typically 10% from the measured ones, but small ones can be far off, and in four salts with nearly degenerate d orbitals Fe's Mössbauer splittings were mostly 1.6 to 3 times too large."}, "notes": ["The gradients are for atoms at rest. Vzz is the tensor's principal value of largest size. A coupling is the size of eQVzz/h, for the isotope's tabulated quadrupole moment Q (Stone, IAEA, INDC(NDS)-0833, 2021). A site's number counts its element's sites in the structure's order.", "The gradients are those of the magnetic state, whose order, uneven filling of the orbitals or slight distortion can give a site a gradient or an asymmetry that the structure's symmetry forbids. Where it makes a site's atoms differ, the largest is given. An NQR line leaves out the hyperfine field of that order, which would split it.", "The remaining notes are on the crystal's structure and ground state.", "r²SCAN+U+rVV10 can choose the wrong magnetic order, or give one to a crystal that really has none.", "A U can give moments to a compound with one d electron that really has none, as it does the metal SrVO₃, and VO₂, whose ions really pair."], "caution": "The crystal's structure or ground state is in some doubt; see the notes after the results.", "structure": {"cell": {"a": 9.556, "b": 4.802, "c": 7.48, "beta": 113.54}, "sites": [["Mo", "4a", 0, 0, 0], ["F", "4e", 0, 0.1569, 0.25], ["F", "8f", 0.0955, 0.3145, 0.9587], ["F", "8f", 0.1918, 0.1419, 0.6371]], "relaxed_in": "r²SCAN+U+rVV10 (U = 2.7 eV on Mo)", "starting_structure": "a calculated one from the Materials Project"}, "values": {"sites": {"Mo": {"Vzz_1e21_V_per_m2": -20.2, "asymmetry": 0.67, "Vzz_axis": "at 52° to its shortest bond (to F)", "isotope": "95Mo", "quadrupole_coupling_size_MHz": 10.7, "highest_NQR_line_MHz": 3.0}, "F1": {"Vzz_1e21_V_per_m2": 12.7, "asymmetry": 0.04}, "F2": {"Vzz_1e21_V_per_m2": 5.45, "asymmetry": 0.05}, "F3": {"Vzz_1e21_V_per_m2": 4.51, "asymmetry": 0.48}}}, "ground_state": {"method": "r²SCAN+U+rVV10", "program": "dft", "energy_above_hull_meV_per_atom": 53, "magnetic_order": "ferromagnetic", "kind_of_order_is_decided_in_this_method": false}, "notes_on_the_results": {"notes": ["By Löwdin's projections, Mo's d orbitals hold 3.57 electrons, and dxy + dx²−y² − (dxz + dyz)/2 − dz² is −0.36, with z along the axis of Vzz. These counts move charge from anions to cations, so they compare only between sites with like neighbours, and to about 0.03 electron. A positive imbalance makes Vzz more positive, but uneven p orbitals, which aren't counted, often outweigh it.", "The remaining notes are on the crystal's structure and ground state.", "The crystal's relaxation moved far from the starting structure.", "The crystal lies 53 meV per atom above another structure of this formula, one from the Materials Project in space group C2/m.", "The magnetic order is undecided, since the lowest states are too close to rank with confidence.", "The electrons with a U may settle in several states, and this is the lowest that a search found in this cell.", "The gap in r²SCAN+U+rVV10 may be too narrow, but a U on Mo or W can also open a gap in a crystal that is really a metal."]}, "run_times": {"this_property": ["r²SCAN+U+rVV10 single point with electric field gradients (12 atoms, 240 k-points, spin-polarised): 16 s on 16 vCPUs (AMD EPYC).", "r²SCAN+U+rVV10 single point (12 atoms, 240 k-points, spin-polarised): 21 s on 16 vCPUs (AMD EPYC).", "Together these used 9.9 vCPU-minutes."]}}